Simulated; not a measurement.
{"formula": "NaCo2(SO3)2(OH)·H2O", "space_group": "P-1", "property": "effective masses", "method": {"name": "r²SCAN+U+rVV10 without spin–orbit coupling or phonons, as the bare bands' conductivity masses, averaged over each edge's carriers at 300 K", "program": "The DFT code and BoltzTraP2 26.3.1"}, "notes": ["A carrier's mass is the harmonic mean over directions.", "The distance to the next band is the least at one k-point, among the states within 0.1 eV of the edge.", "A density-of-states mass is that of one band with both spins which would hold as many carriers.", "The moments are held in their order, which a real crystal may have lost at 300 K. Another order, even of nearly the same energy, can halve or double a heavy mass.", "Values are capped at 50 mₑ. A heavier mass is only rough, and the interpolation's noise can make it far too light.", "These masses can depend strongly on the U, and with the same U two codes differed by a quarter in one of our tests. Real carriers in such a crystal may hop as small polarons, which are left out.", "Coordinates of k are in the reciprocal axes of the conventional cell.", "The remaining notes are on the crystal's structure and ground state.", "In our tests on oxides, the gap in r²SCAN with a U missed measured ones by 0.5 eV on average, and was about as often too wide as too narrow.", "r²SCAN+U+rVV10 can choose the wrong magnetic order, or give one to a crystal that really has none."], "caution": "Some of these results are doubtful; see the notes after them.", "values": {"electron_mass_mₑ": "over 50", "electron_masses_by_direction_mₑ": {"at 19° from b": "over 50", "at 25° from [110]": "over 50", "at 11° from the normal to the ab plane": "over 50"}, "electron_mass_within_layers_mₑ": "over 50", "electron_density_of_states_mass_mₑ": 11, "effective_density_of_conduction_states_at_300_K_per_cm3": 9.8e+20, "conduction_bottom_at": "zone-boundary point k = (0, 0.5, 0)", "distance_to_the_next_conduction_band_of_its_spin_eV": 0.08, "distance_to_the_conduction_bottom_of_the_other_spin_eV": 0.15, "hole_mass_mₑ": 6.2, "hole_masses_by_direction_mₑ": {"at 17° from the normal to the bc plane": 4.5, "at 17° from [011]": 5.1, "at 14° from [1−11]": 16}, "hole_mass_within_layers_mₑ": 5.9, "hole_density_of_states_mass_mₑ": 3.8, "effective_density_of_valence_states_at_300_K_per_cm3": 1.9e+20, "valence_top_at": "zone-boundary point k = (0.5, −0.5, 0)", "distance_to_the_next_valence_band_of_its_spin_eV": 0.04, "distance_to_the_valence_top_of_the_other_spin_eV": 0.07}, "structure": {"cell": {"a": 6.283, "b": 7.711, "c": 8.779, "alpha": 100.19, "beta": 109.44, "gamma": 112.18}, "sites": [["Na", "2i", 0.0752, 0.1807, 0.4131], ["Co", "1a", 0, 0, 0], ["Co", "1d", 0.5, 0, 0], ["Co", "2i", 0.3169, 0.8293, 0.3085], ["H", "2i", 0.0519, 0.5541, 0.771], ["H", "2i", 0.1147, 0.7116, -0.0029], ["H", "2i", 0.2002, 0.4495, 0.2258], ["S", "2i", 0.2527, 0.2573, 0.7993], ["S", "2i", 0.4352, 0.6938, 0.6531], ["O", "2i", 0.0172, 0.8359, 0.351], ["O", "2i", 0.09, 0.5135, 0.201], ["O", "2i", 0.2107, 0.8519, 0.0695], ["O", "2i", 0.2289, 0.0791, 0.8672], ["O", "2i", 0.2891, 0.2565, 0.2308], ["O", "2i", 0.3186, 0.741, 0.7727], ["O", "2i", 0.4121, 0.2592, 0.702], ["O", "2i", 0.4717, 0.8581, 0.5716]], "relaxed_in": "r²SCAN+U+rVV10 (U = 2.3 eV on Co)", "starting_structure": "a measured one from the Crystallography Open Database"}, "ground_state": {"method": "r²SCAN+U+rVV10", "program": "dft", "energy_above_hull_meV_per_atom": 78, "magnetic_order": "ferrimagnetic"}, "notes_on_the_results": {"notes": ["Electrons, whose edge lies at the zone-boundary point k = (0, 0.5, 0): 74 mₑ at 19° from b, 110 at 25° from [110] and 250 at 11° from the normal to the ab plane, with a harmonic mean of 110. Within the layers the mass runs from 88 mₑ at 18° from a to 210 along c, with a harmonic mean of 120. Their density-of-states mass, that of one band with both spins which would hold as many carriers as all their valleys do, is 11.5 mₑ. At the edge's own wavevector, the next band of its spin lies 0.10 eV higher. Among the states within 0.1 eV of the edge, that vertical distance falls to about 0.08 eV. The other spin's edge lies about 0.15 eV higher.", "The remaining notes are on the crystal's structure and ground state.", "Its opposed Co moments are equal, as in an antiferromagnet, and it counts as ferrimagnetic only because no symmetry relates their sites."], "on_the_method": {"known_error": "We have no test on magnets or on bands as narrow as its electrons' and holes', whose masses depend strongly on the functional and the U, and whose real carriers often hop as small polarons."}}, "run_times": {"this_property": ["r²SCAN+U+rVV10 single point with band energies, 5 runs (32 atoms, 144 k-points, spin-polarised): from 53 s (bands at 33 k-points) to 2.1 min (bands at 320 k-points) on 16 vCPUs (AMD EPYC), summing to 7.3 min.", "BoltzTraP2, band interpolation and Boltzmann transport (32 atoms, 13 bands, 386 irreducible k-points): 17 s on 4 vCPUs (AMD EPYC).", "Together these used 2.0 vCPU-hours."]}}